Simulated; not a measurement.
{"formula": "HgAs2", "space_group": "P-3m1", "property": "Seebeck coefficient against doping and temperature", "of": {"carriers": "holes"}, "method": {"name": "Boltzmann equation at a constant relaxation time, on HSE06's bands with spin–orbit coupling, as our own script fitted them to its levels and r²SCAN's", "program": "The DFT code and BoltzTraP2 26.3.1", "known_error": "In our tests on 16 doped crystals with gaps under 1 eV in r²SCAN, it missed 66 measured coefficients by 20 μV/K in the median, and nine in ten by under 70."}, "notes": ["BoltzTraP2 interpolated the bands from 452 k-points that symmetry leaves distinct, and misses further points near the edges by about 1 meV.", "The undoped values hang on the gap, and the coefficient above all on the assumption that electrons and holes have the same relaxation time. At 300 K they hold only for a perfect crystal, since a real one's defects can outnumber so few carriers.", "Each mass is that of one parabolic band with as many holes and the same conductivity or Seebeck coefficient. Those are of the holes alone, and count the undoped crystal's own among them.", "While one sign of carrier conducts, the coefficient depends on how the relaxation time changes with energy, and not on its length. The second set of values has scattering in proportion to the density of states, which in doped crystals missed measurements by more, nearly always falling short, and sometimes had the wrong sign.", "The highest power factor is sought among the dopings of 10¹⁷ to 10²¹ per cm³ that give the coefficient the carriers' own sign, and leave the Fermi level within 0.5 eV of the gap.", "Doping only moves the Fermi level in the static crystal's bands, which is crude at 10²¹ per cm³. Phonon drag and polarons are left out, and whether the crystal can be so doped or so heated isn't calculated.", "The remaining notes are on the crystal's structure and ground state.", "With spin–orbit coupling a gap in r²SCAN+rVV10 is usually too narrow, so it needn't be nearer the real one than the gap without."], "caution": "Some of these results are doubtful; see the notes after them.", "structure": {"cell": {"a": 3.551, "c": 7.384}, "sites": [["Hg", "1a", 0, 0, 0], ["As", "2d", "1/3", "2/3", 0.4067]], "relaxed_in": "r²SCAN+rVV10", "starting_structure": "a calculated one from the Alexandria database"}, "values": {"net_doping_per_cm3": [1e+18, 1e+19, 1e+20, 1e+21], "seebeck_coefficient_microvolt_per_K": {"300 K": [439, 257, 94, 18], "600 K": [-14, 247, 156, 37], "900 K": [-66, 25, 182, 57]}, "seebeck_coefficient_with_scattering_by_density_of_states_microvolt_per_K": {"300 K": [376, 204, 67, 9], "600 K": [-69, 182, 121, 18], "900 K": [-68, -1, 142, 27]}, "seebeck_coefficient_by_axis_microvolt_per_K": {"a": {"300 K": [353, 281, 118, 28], "600 K": [-353, -82, 186, 56], "900 K": [-301, -274, 142, 86]}, "c": {"300 K": [446, 255, 91, 16], "600 K": [261, 309, 152, 32], "900 K": [169, 217, 188, 49]}}, "conductivity_over_relaxation_time_1e18_per_ohm_m_s": {"300 K": [0.12, 1.2, 11, 74], "600 K": [0.78, 1.3, 9.9, 73], "900 K": [3.3, 3.2, 9.7, 72]}, "conductivity_over_relaxation_time_by_axis_1e18_per_ohm_m_s": {"a": {"300 K": [0.014, 0.12, 1.4, 22], "600 K": [0.52, 0.31, 1.5, 22], "900 K": [2.4, 1.9, 1.9, 22]}, "c": {"300 K": [0.34, 3.3, 29, 180], "600 K": [1.3, 3.2, 27, 180], "900 K": [4.9, 5.9, 25, 170]}}, "undoped_seebeck_coefficient_microvolt_per_K": {"300 K": -71, "600 K": -70, "900 K": -76}, "undoped_seebeck_coefficient_with_scattering_by_density_of_states_microvolt_per_K": {"300 K": -166, "600 K": -112, "900 K": -75}, "undoped_seebeck_coefficient_by_axis_microvolt_per_K": {"a": {"300 K": -557, "600 K": -362, "900 K": -302}, "c": {"300 K": 382, "600 K": 227, "900 K": 162}}, "undoped_conductivity_over_relaxation_time_1e18_per_ohm_m_s": {"300 K": 0.023, "600 K": 0.79, "900 K": 3.3}, "undoped_conductivity_over_relaxation_time_by_axis_1e18_per_ohm_m_s": {"a": {"300 K": 0.017, "600 K": 0.6, "900 K": 2.5}, "c": {"300 K": 0.036, "600 K": 1.2, "900 K": 4.8}}, "undoped_carriers_of_each_sign_per_cm3": {"300 K": 8.1e+16, "600 K": 3.1e+18, "900 K": 1.3e+19}, "fermi_level_below_the_valence_band_top_eV": {"300 K": [-0.07, -0.01, 0.1, 0.46], "600 K": [-0.13, -0.07, 0.07, 0.46], "900 K": [-0.14, -0.11, 0.04, 0.45]}, "conductivity_mass_in_electron_masses": {"300 K": [0.23, 0.24, 0.27, 0.38], "600 K": [0.26, 0.27, 0.28, 0.39], "900 K": [0.29, 0.29, 0.3, 0.39]}, "seebeck_mass_in_electron_masses": {"300 K": [0.71, 0.72, 0.72, 0.6], "600 K": [0.71, 0.71, 0.7, 0.62], "900 K": [0.69, 0.69, 0.68, 0.64]}, "highest_power_factor_over_relaxation_time_1e10_W_per_m_K2_s": {"300 K": 10, "600 K": 24, "900 K": 37}, "doping_at_that_power_factor_per_cm3": {"300 K": 4e+19, "600 K": 1e+20, "900 K": 2e+20}, "seebeck_coefficient_at_that_power_factor_microvolt_per_K": {"300 K": 146, "600 K": 150, "900 K": 139}, "gap_of_these_bands_eV": 0.26}, "ground_state": {"method": "r²SCAN+rVV10", "program": "dft", "energy_above_hull_meV_per_atom": 38, "magnetic_order": "none"}, "notes_on_the_results": {"notes": ["The bands are r²SCAN's, corrected by a fit to HSE06's own levels at 60 k-points. Near the edges the fit misses a point that is left out of it by about 1 meV, on average.", "The bands have a gap of 0.26 eV, against a gap of 0.17 eV in r²SCAN with spin–orbit coupling.", "Within 0.3 eV of their top, the valence bands have maxima at Γ (one valley).", "The undoped crystal's own electrons and holes change the coefficient by 10 μV/K or more up to 10¹⁸ per cm³ at 300 K, up to 10¹⁹ at 600 K and up to 10²⁰ at 900 K, and the second set's often at heavier doping and lower temperature too. Those values, of which some even have their sign reversed, hang on the gap, and on giving electrons and holes the same relaxation time.", "The values without an axis are for grains of all orientations side by side. It can conduct under 5% as well in the plane of a and b as it does at best, so the coefficient there is of little use, and a few carriers of the other sign can set it.", "The remaining notes are on the crystal's structure and ground state.", "In r²SCAN+rVV10, a gap as narrow as this crystal's is often half the real one, or less."]}, "run_times": {"this_property": ["r²SCAN single point, 2 runs (3 atoms): 4 s (540 k-points) and 6 s (144 k-points) on 4 vCPUs.", "r²SCAN single point with band energies, 2 runs (3 atoms, 375 k-points): 6 s (bands at 37 k-points) and 8 s (bands at 208 k-points) on 4 vCPUs (Intel Xeon 6975P-C).", "r²SCAN+SOC single point with band energies, 6 runs (3 atoms, 243 k-points): from 5 s (bands at 13 k-points) to 59 s (bands at 113 k-points) on 4 vCPUs, summing to 1.8 min.", "r²SCAN+SOC single point with band energies (3 atoms, 243 k-points, bands at 185 k-points): 7 s on 16 vCPUs (AMD EPYC).", "Gaussian-process model of a hybrid's correction to the bands, 3 runs: 1 to 2 s each on 4 vCPUs (Intel Xeon), summing to 4 s.", "HSE06+SOC single point with band energies, 2 runs (3 atoms, 108 k-points, light settings): 30 s (bands at 19 k-points) and 71 s (bands at 24 k-points) on 16 vCPUs.", "BoltzTraP2, band interpolation and Boltzmann transport (3 atoms, 4 bands, 452 irreducible k-points): 44 s on 4 vCPUs (Intel Xeon).", "BoltzTraP2, band interpolation and search for valleys (3 atoms, 4 bands, 452 irreducible k-points): 31 s on 4 vCPUs (Intel Xeon).", "Together these used 43 vCPU-minutes."]}}